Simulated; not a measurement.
{"formula": "Cs4PbBr6", "space_group": "R-3c", "property": "relaxed structure and ground state", "method": {"name": "revPBE+D3", "program": "dft", "in_general": "The crystal is relaxed with density functional theory in a plane-wave PAW code, using revPBE+D3, with spin. That is revPBE, a GGA functional, with the D3(BJ) correction for dispersion forces. DFT starts from a learned potential's guess (PET-MAD or PET-OMat) where that lies near the starting structure, and from the starting structure too where the guess goes far. A few collinear magnetic orders are tried wherever a moment survives, and the relaxation keeps the starting symmetry unless such an order lowers it. All this is at 0 K, for perfectly ordered crystals, without zero-point energy, spin–orbit coupling or a Hubbard U.", "caveats": ["Spin–orbit coupling, which is left out, may narrow this gap. In our tests on 186 insulators with lead, pooled over methods from PBE and r²SCAN to hybrids and G₀W₀, it took 0.3 eV off the gap in the median, and up to 1.4."]}, "structure": {"cell": {"a": 13.881, "c": 17.53}, "sites": [["Cs", "6a", 0, 0, 0.25], ["Cs", "18e", 0.3757, 0, 0.25], ["Pb", "6b", 0, 0, 0], ["Br", "36f", 0.0303, 0.1931, 0.3986]], "relaxed_in": "revPBE+D3", "starting_structure": "a measured one from the Crystallography Open Database", "before_relaxation": {"space_group": "R-3c", "cell": {"a": 13.722, "c": 17.299}, "sites": [["Cs", "6a", 0, 0, 0.25], ["Cs", "18e", 0.3751, 0, 0.25], ["Pb", "6b", 0, 0, 0], ["Br", "36f", 0.029, 0.1926, 0.3985]]}}, "values": {"volume_Å3_per_atom": 44.32, "density_g_per_cm3": 4.15, "formation_energy_eV_per_atom": -1.62, "band_gap_eV": 3.99, "least_direct_gap_eV": 4.0, "magnetic_order": "none"}, "measured": ["Measured at an unlisted temperature: a = 13.722 Å and c = 17.299 Å (Chemistry of Materials, 2017; COD 4002857). The relaxed volume is 3.7% larger. In the measured cell, the relaxed fractional coordinates put every atom within 0.02 Å of its measured place."], "notes_on_the_results": {"notes": ["Relaxed Cs₄PbBr₆: space group R-3c, 22 atoms in the primitive cell, 44.32 Å³ per atom, 4.15 g/cm³", "Neighbours: Cs1 has 6 Br at 3.61 Å [distorted CsBr₆ trigonal prism]. Cs2 has 8 Br at 3.73 to 3.88 Å. Pb has 6 Br at 3.06 Å [PbBr₆ octahedron]. Br has 1 Pb at 3.06 Å and 5 Cs at 3.61 to 3.88 Å.", "Formation energy: −1.620 eV per atom, from bcc Cs (space group Im-3m), fcc Pb (space group Fm-3m) and solid Br₂ (space group Cmce).", "Magnetism: no moments survive from a start with parallel spins.", "Band gap (revPBE+D3): 3.99 eV, indirect, from the zone-boundary point k = (0, 0, 1.5) to Γ. The least direct gap is 4.00 eV, at Γ. Spin–orbit coupling, which is left out, may narrow this gap. In our tests on 186 insulators with lead, pooled over methods from PBE and r²SCAN to hybrids and G₀W₀, it took 0.3 eV off the gap in the median, and up to 1.4. Here k is in the reciprocal axes of the conventional cell."]}, "run_times": {"this_calculation": ["The learned potential PET-MAD, first guess at the structure, which DFT may not use (22 atoms): 13 s on 4 vCPUs (AMD EPYC).", "revPBE+D3 single point (22 atoms, 3×3×3 k-mesh, spin-polarised): 63 s on 4 vCPUs (Intel Xeon).", "revPBE+D3 relaxation, 2 runs (22 atoms): 14 s (3×3×3 k-mesh, 5 steps) and 14 s (54 k-points, 2 steps) on 16 vCPUs (Intel Xeon).", "revPBE+D3 single point with band energies (22 atoms, 3×3×3 k-mesh, bands at 24 k-points): 10 s on 16 vCPUs (AMD EPYC).", "revPBE+D3 single point with band energies (22 atoms, 3×3×3 k-mesh, bands at 6 k-points): 15 s on 4 vCPUs (Intel Xeon).", "s-dftd3, D3 dispersion energies at several volumes (22 atoms): 1 s on 4 vCPUs (AMD EPYC).", "Together these used 16 vCPU-minutes."]}}